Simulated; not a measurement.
{"formula": "TiBr2", "space_group": "P-3m1", "property": "relaxed structure and ground state", "method": {"name": "rev-vdW-DF2", "program": "VASP 6.6.1", "in_general": "The crystal is relaxed with density functional theory in VASP, a plane-wave PAW code, using rev-vdW-DF2, a nonlocal van der Waals functional, with spin. DFT starts from a learned potential's guess (PET-MAD or PET-OMat) where that lies near the starting structure, and from the starting structure too where the guess goes far. A few collinear magnetic orders are tried wherever a moment survives, and the relaxation keeps the starting symmetry unless such an order lowers it. All this is at 0 K, for perfectly ordered crystals, without zero-point energy, spin–orbit coupling or a Hubbard U. VASP gives the energies, forces and stresses, and our own optimiser moves the atoms and the cell, with the stress corrected for the finite cutoff.", "caveats": ["The ground state's runs didn't search the filling of the open d or f shell, so a state of lower energy, perhaps with a gap, may have been missed."]}, "caution": "Some of these results are doubtful; see the notes after them.", "structure": {"cell": {"a": 3.608, "c": 6.49}, "sites": [["Ti", "1a", 0, 0, 0], ["Br", "2d", "1/3", "2/3", 0.2516]], "relaxed_in": "rev-vdW-DF2", "starting_structure": "a calculated one from the Materials Project", "before_relaxation": {"space_group": "P-3m1", "cell": {"a": 3.881, "c": 6.424}, "sites": [["Ti", "1a", 0, 0, 0], ["Br", "2d", "1/3", "2/3", 0.2349]]}}, "values": {"volume_Å3_per_atom": 24.38, "density_g_per_cm3": 4.71, "formation_energy_eV_per_atom": -1.107, "band_gap_eV": 0.0, "magnetic_order": "antiferromagnetic", "net_spin_moment_μB_per_formula_unit": 0.0, "largest_atomic_spin_moment_μB": 1.26}, "measured": ["Measured at an unlisted temperature: a = 3.629 Å and c = 6.492 Å (Ehrlich et al., Zeitschrift für anorganische und allgemeine Chemie 312, 80, 1961; COD 1535971). The relaxed volume is 1.2% smaller. Only the cell is compared, since that entry's coordinates are uncertain."], "notes_on_the_results": {"notes": ["Relaxed TiBr₂: space group P-3m1, 3 atoms in the primitive cell, 24.38 Å³ per atom, 4.71 g/cm³", "Neighbours: Ti has 6 Br at 2.65 Å [TiBr₆ octahedron, angles 86 to 94°]. Br has 3 Ti at 2.65 Å. The shortest Ti–Ti distance is 3.61 Å.", "The strongest bonds, judged by their lengths, form layers, and the shortest contact between those is Br–Br at 3.84 Å.", "DFT ends in this structure both from the starting structure and from a learned potential's guess.", "Formation energy: −1.107 eV per atom, from ω-Ti (space group P6/mmm; rev-vdW-DF2 puts this form 11 meV per atom lower than hcp Ti) and solid Br₂ (space group Cmce).", "Magnetism: antiferromagnetic, with no net moment. Spins are opposed in 2/3 of the Ti–Ti pairs at 3.61 Å. The moments within atomic spheres, whose radii are about 0.4 of each atom's shortest bond and so grow with it, are Ti ±1.26 μB.", "This is the lowest state found from 23 collinear starts. On one structure close to the final one, rougher runs with fewer k-points give the states these energies in meV per Ti, by the share of Ti–Ti pairs that are opposed: this order (2/3 at 3.61 Å, 1/3 at 6.25 Å and all at 6.49 Å), −97; 2/3 at 3.61 Å, 2/3 at 6.25 Å and all at 6.49 Å, −82; 2/3 at 3.61 Å, 2/3 at 6.25 Å and none at 6.49 Å, −80; parallel (0.4 μB on Ti), 0. With each relaxed and with the full k-points, this state lies 73 meV per Ti below parallel spins. The list leaves out further states, from +2.1 up.", "By our own fit to the orders' energies, the couplings compete. So a non-collinear order, which this search leaves out, is likely to be lower on the undistorted crystal, although this order's distortion can make up for that.", "This order strains the crystal by up to 1.2% and shifts atoms by up to 0.09 Å, which is averaged out in the structure above. Before that averaging, Ti has 6 Br (2 at 2.63, 2 at 2.64 and 2 at 2.68 Å).", "Band gap (rev-vdW-DF2): none, so it is a metal. The density of states at the Fermi level, averaged over about 0.1 eV, is 0.67 per eV per atom."]}, "run_times": {"this_calculation": ["VASP, rev-vdW-DF2 single point, 35 runs (light settings): from 16 s (3 atoms, 256 k-points, spin-polarised) to 6.0 min (12 atoms, 64 k-points, spin-polarised) on 16 vCPUs, summing to 41 min.", "The learned potential PET-OMat, finite-difference Hessian to precondition DFT's relaxation, 16 runs: from 8 s (3 atoms) to 12 s (6 atoms) on 4 vCPUs (Intel Xeon), summing to 2.5 min.", "VASP, rev-vdW-DF2 relaxation, 16 runs: from 46 s (3 atoms, 144 k-points, 3 steps) to 42 min (12 atoms, 512 k-points, spin-polarised, 3 steps) on 16 vCPUs, summing to 3.2 h.", "VASP, rev-vdW-DF2 single point with band energies (12 atoms, 512 k-points, bands at 121 k-points, spin-polarised): 24 min on 16 vCPUs (AMD EPYC).", "Together these used 68 vCPU-hours."]}}